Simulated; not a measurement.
{"formula": "NiGa2O4", "space_group": "R3m", "property": "altermagnetism and spin splitting", "method": {"name": "r²SCAN+U (U = 2.4 eV on Ni)", "program": "dft", "known_error": "Its classing of a given order agreed with a second analysis for all 137 antiferromagnets in our tests, so it is as sure as the calculated order and structure."}, "notes": ["The remaining notes are on the crystal's structure and ground state.", "In our tests on oxides of divalent Mn or Ni, the gap in r²SCAN with a U was mostly too narrow, by up to 1.8 eV.", "r²SCAN+U can choose the wrong magnetic order, or give one to a crystal that really has none."], "caution": "The crystal's structure or ground state is in some doubt; see the notes after the results.", "values": {"is_altermagnet": false, "largest_spin_moment_within_a_sphere_μB": 1.67}, "structure": {"cell": {"a": 5.861, "c": 14.45}, "sites": [["Ni", "3a", 0, 0, 0], ["Ni", "3a", 0, 0, 0.3737], ["Ga", "3a", 0, 0, 0.6184], ["Ga", "9b", 0.1693, 0.8307, 0.83], ["O", "3a", 0, 0, 0.2366], ["O", "3a", 0, 0, 0.7524], ["O", "9b", 0.1551, 0.8449, 0.0893], ["O", "9b", 0.1754, 0.8246, 0.5753]], "relaxed_in": "r²SCAN+U (U = 2.4 eV on Ni)", "starting_structure": "a calculated one from the Alexandria database"}, "ground_state": {"method": "r²SCAN+U", "program": "dft", "energy_above_hull_meV_per_atom": 65, "magnetic_order": "antiferromagnetic"}, "notes_on_the_results": {"notes": ["In the calculated order, spins are opposed in all of the Ni1–Ni2 pairs at 3.43 Å. An element's sites are numbered as they come in the structure. The real crystal's pattern can be another.", "It isn't an altermagnet, since a translation takes one spin's atoms to the other's, which makes the two spins' bands the same at every k-point. None of the orders that were searched is one.", "The remaining notes are on the crystal's structure and ground state.", "The crystal lies 65 meV per atom above another structure of this formula, one from OQMD in space group P4_122."]}}